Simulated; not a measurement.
{"formula": "CoPO4", "space_group": "P2_1/c", "property": "relaxed structure and formation energy", "method": {"name": "r²SCAN+U (U = 2.3 eV on Co)", "program": "dft", "known_error": "On oxides and halides with a U in our tests, it missed measured formation enthalpies by 0.03 eV per atom and volumes by 1% on average. Its competing phases and elements may have used any of our builds. Put on one zero, their energies agreed within 0.13 meV per atom in nine of ten, but about one magnetic run in fifty ended in another state."}, "notes": ["DFT took every step of the relaxation. No distortion of lower symmetry was looked for, except any that an order of spins or orbitals brings, so the crystal may be unstable against one.", "The hull is built from a list of measured and predicted phases of these elements, in the same method. Most of those were relaxed by a learned potential and then loosely by DFT, which in a few left the potential's cell as it was.", "The energies of the metals with a U, and of O₂, F₂ and Cl₂, each have a shift that is fitted to measured formation enthalpies.", "A label such as O1 counts that element's sites, in the structure's order.", "The formation energy is relative to Co's fitted energy, black P (measured enthalpies usually start from red P or else from white P, which lies higher) and O₂'s fitted energy.", "Its gap is called direct or indirect in the zone of the magnetic cell, which is twice as large as the crystal's primitive cell and folds its bands.", "In our tests on oxides, the gap in r²SCAN with a U missed measured ones by 0.5 eV on average, and was about as often too wide as too narrow.", "r²SCAN+U can choose the wrong magnetic order, or give one to a crystal that really has none."], "caution": "Some of these results are doubtful; see the notes after them.", "values": {"formation_energy_eV_per_atom": -1.883, "energy_above_hull_meV_per_atom": 72, "band_gap_eV": 1.6, "gap_is_direct": true, "least_direct_gap_eV": 1.6, "density_g_per_cm3": 3.08, "volume_Å3_per_atom": 13.81, "magnetic_order": "antiferromagnetic", "kind_of_order_is_decided_in_this_method": true, "net_moment_μB_per_formula_unit": 0.0, "dimensions_of_bonding": 3, "is_polar": false, "nearest_neighbours_Å": {"P–O": 1.53, "Co–O": 1.81}, "neighbours": {"Co": "4 O at 1.81 to 1.91 Å [CoO₄, with angles of 99 to 126°]", "P": "4 O (2 at 1.53, 1 at 1.54 and 1 at 1.55 Å)", "O1": "1 P at 1.53 Å and 1 Co at 1.85 Å (P–O–Co 138°)", "O2": "1 P at 1.54 Å and 1 Co at 1.91 Å (P–O–Co 124°)", "O3": "1 P at 1.53 Å and 1 Co at 1.86 Å (P–O–Co 127°)", "O4": "1 P at 1.55 Å and 1 Co at 1.81 Å (P–O–Co 136°)"}, "lowest_mixture_of_other_formulas": [{"formula": "Co2P2O7", "space_group": "P2_1/c", "share_of_atoms": 0.917, "formation_energy_eV_per_atom": -2.133, "structure_is_from": "the Materials Project"}, {"formula": "O2", "share_of_atoms": 0.083}], "energy_above_that_mixture_meV_per_atom": 72, "lower_form_from_a_second_start": {"space_group": "P2_1/c", "cell": {"a": 5.067, "b": 10.21, "c": 8.76, "beta": 121.54}, "sites": [["Co", "4e", 0.0227, 0.1041, 0.3041], ["P", "4e", 0.2758, 0.6688, 0.9652], ["O", "4e", 0.2729, 0.6233, 1.1308], ["O", "4e", -0.1243, 0.1954, 0.0955], ["O", "4e", -0.0951, 0.0721, 0.6923], ["O", "4e", 0.6113, 0.6769, 1.0104]]}}, "structure": {"cell": {"a": 5.179, "b": 8.903, "c": 8.058, "beta": 116.86}, "sites": [["Co", "4e", 0.2178, 0.2047, 0.5179], ["P", "4e", 0.1519, 0.579, 0.7899], ["O", "4e", 0.0949, 0.6386, 0.9486], ["O", "4e", 0.2042, 0.0916, 0.3133], ["O", "4e", 0.1008, 0.1103, 0.9019], ["O", "4e", 0.425, 0.6581, 0.8002]], "relaxed_in": "r²SCAN+U (U = 2.3 eV on Co)", "before_relaxation": {"source": "a calculated one from the Materials Project", "space_group": "P2_1/c", "cell": {"a": 5.247, "b": 9.832, "c": 8.334, "beta": 122.1}, "sites": [["Co", "4e", 0.1877, 0.179, 0.4895], ["P", "4e", 0.1274, 0.5921, 0.7941], ["O", "4e", 0.1068, 0.6434, 0.9617], ["O", "4e", 0.1204, 0.0638, 0.2923], ["O", "4e", 0.1296, 0.1447, 0.8963], ["O", "4e", 0.426, 0.6427, 0.8226]]}}, "notes_on_the_results": {"notes": ["The crystal's relaxation moved far from the starting structure.", "Through its 4 O, Co shares corners with 4 P. Through its 4 O, P shares corners with 4 Co.", "Started from a learned potential's guess instead, DFT relaxes the crystal into another form, with space group P2_1/c and 16.09 Å³ per atom, which is 4 meV per atom lower. That form is antiferromagnetic, with moments of up to 2.89 μB within atomic spheres.", "Neighbours in that form: Co has 4 O (2 at 1.83 and 2 at 1.87 Å) [CoO₄ tetrahedron, angles 106 to 119°]. P has 4 O (2 at 1.53, 1 at 1.54 and 1 at 1.55 Å). O1 has 1 P at 1.53 Å and 1 Co at 1.87 Å (P–O–Co 137°). O2 has 1 P at 1.54 Å and 1 Co at 1.83 Å (P–O–Co 132°). O3 has 1 P at 1.55 Å and 1 Co at 1.83 Å (P–O–Co 131°). O4 has 1 P at 1.53 Å and 1 Co at 1.87 Å (P–O–Co 132°).", "The other values and the later notes are of the crystal, and not of that form.", "Another structure of this formula, one from the Materials Project in space group Cmcm, lies 57 meV per atom below the crystal. That structure has a formation energy of −1.941 eV per atom and 10.6 Å³ per atom, and is listed with 12 atoms in its primitive cell. On its own mesh of k-points, that structure's gap is 1.4 eV in r²SCAN+U (a full calculation may find another magnetic order, and a gap that differs by about 1 eV).", "Another structure of this formula, one from the Materials Project in space group Pnma, lies 50 meV per atom below the crystal.", "Occupations of the d shells' natural orbitals, out of 1 for each spin, with U = 2.3 eV on Co: Co, majority 1.00 × 2, 0.99 × 3 and minority 1.00, 0.31, 0.23, 0.20, 0.15.", "The electrons with a U may settle in several states, and this is the lowest that a search found in this cell."]}, "run_times": {"relaxation_and_ground_state": ["The learned potential PET-OMat, first guess at the structure, which DFT may not use (24 atoms): 16 s on 4 vCPUs (AMD EPYC).", "r²SCAN+U single point, 38 runs (spin-polarised): from 5 s (24 atoms, 20 k-points, light settings) to 52 s (48 atoms, 60 k-points) on 16 vCPUs, summing to 9.2 min.", "r²SCAN+U single point, 15 runs (24 atoms, light settings): from 20 s (20 k-points) to 58 s (16 k-points, spin-polarised) on 4 vCPUs (Intel Xeon), summing to 11 min.", "r²SCAN+U search for the lowest filling of the orbitals, 4 runs (spin-polarised, light settings): from 91 s (24 atoms, 8 k-points) to 14 min (24 atoms, 6 k-points) on 4 vCPUs (Intel Xeon), summing to 21 min.", "r²SCAN+U relaxation, 9 runs (spin-polarised): from 15 s (24 atoms, 16 k-points, 9 steps) to 1.8 min (24 atoms, 24 k-points, 22 steps) on 16 vCPUs, summing to 6.4 min.", "r²SCAN+U single point with band energies, 2 runs (48 atoms, 60 k-points, spin-polarised): 30 s (bands at 29 k-points) and 43 s (bands at 46 k-points) on 16 vCPUs (AMD EPYC).", "Together these used 6.6 vCPU-hours."]}}